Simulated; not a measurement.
{"formula": "Bi", "space_group": "Pm-3m", "property": "surface energy and work function", "of": {"face": "(1 1 1)", "termination": "Bi, with Bi at 1.87 Å beneath it as cut"}, "method": {"name": "r²SCAN+rVV10 on a slab", "program": "dft", "known_error": "In our r²SCAN tests, work functions were 0.2 eV too low on average and up to 0.7 (37 faces of 16 crystals), and five elements' mean surface energies within 21% of measurement; compounds' are untested."}, "notes": ["The surface stress is rough: in our test on one face of a metal, it went from 0.8 to 1.9 N/m with the mesh and the thickness.", "The cut breaks 16.5 Bi–Bi (3.24 Å) bonds per nm², for the two new faces together.", "The slab is bare and stoichiometric. A learned potential (PET-OMat) chose its cut and starting positions, from which r²SCAN+rVV10 relaxed it, with its middle held. A reconstruction may have been missed, and no other thickness was tried.", "The values leave out spin–orbit coupling.", "The remaining notes are on the crystal's structure and ground state.", "A measured crystal that otherwise matches it is reported with a distortion to a lower symmetry, which the calculated one lacks.", "Without spin–orbit coupling, the gap in r²SCAN+rVV10 of a compound of Pb, Bi or Po can be far wider than the real one, as it is in PbTe and Bi₂Te₃.", "r²SCAN+rVV10 can choose the wrong magnetic order, or give one to a crystal that really has none."], "caution": "Some of these results are doubtful; see the notes after them.", "values": {"surface_energy_J_per_m2": null, "work_function_eV": 4.22, "tensile_surface_stress_averaged_over_directions_N_per_m": 1.6, "outer_atoms_move_out_from_slab_middle_A": {"Bi": 0.15}}, "measured": ["The measured work function is 4.34 eV, from the energies of photoelectrons, on a crystalline evaporated film, for the crystal whose published structure has space group R-3m (Apker et al., Physical Review, 1949).", "A measured value depends on the face, and on how clean and flat the surface was.", "Measured on Bi (R-3m): work function 4.23 eV (single crystal, (111) face, two-photon photoemission).", "Measured on Bi (R-3m): work function 4.23 eV ((111) face)."], "structure": {"cell": {"a": 3.241}, "sites": [["Bi", "1a", 0, 0, 0]], "relaxed_in": "r²SCAN+rVV10", "starting_structure": "a calculated one from the Materials Project", "slab": {"atoms": 16, "thickness_A": 15.0, "surface_cell": {"a": 4.58, "b": 7.94, "gamma": 90.0}}}, "ground_state": {"method": "r²SCAN+rVV10", "program": "dft", "energy_above_hull_meV_per_atom": 48, "magnetic_order": "antiferromagnetic"}, "notes_on_the_results": {"notes": ["Relaxed in a learned potential, the crystal would itself distort in this face's cell. That may have lowered the surface energy by up to 0.08 J/m², so it isn't given as a value. The slab's free planes may have distorted too, so its other values are less sure.", "The slab loses the crystal's weak moments, of up to 0.23 μB, so its energy is counted from the crystal without them. A run can lose moments even where they would lower its energy, so a slab with moments may be lower.", "The atoms of so soft a crystal can stay where the learned potential left them, with forces under the limit, so the outer atoms' moves are unsure.", "Another cut of this face, which the learned potential puts about as low or lower, wasn't calculated to the end or failed a check.", "The remaining notes are on the crystal's structure and ground state.", "The crystal's relaxation began in space group P2_1/m with 4 atoms in the primitive cell, and ended within 0.03 Å of the higher symmetry of space group Pm-3m.", "Another structure of this formula, a measured one (COD 9009658) in space group R-3m, lies 48 meV per atom below the crystal."]}, "run_times": {"this_property": ["The learned potential PET-OMat, first guess at the structure, which DFT may not use (4 atoms): 7 s on 4 vCPUs (Intel Xeon).", "The learned potential PET-OMat, screening and relaxations of candidate slabs, 3 runs (at most 96 atoms): from 28 s (1 face) to 2.1 min (7 faces) on 16 vCPUs (AMD EPYC), summing to 3.5 min.", "r²SCAN+rVV10 relaxation in a fixed cell, 8 runs (spin-polarised, cell with vacuum): from 15 s (8 atoms, 64 k-points, 4 steps) to 5.0 min (24 atoms, 24 k-points, 5 steps) on 16 vCPUs (AMD EPYC), summing to 23 min.", "r²SCAN+rVV10 single point, 12 runs: from 15 s (4 atoms, 1,512 k-points) to 6.5 min (24 atoms, 60 k-points, spin-polarised, cell with vacuum) on 16 vCPUs, summing to 13 min.", "r²SCAN+rVV10 single point with band energies (8 atoms, 144 k-points, bands at 28 k-points, spin-polarised, cell with vacuum): 24 s on 16 vCPUs (AMD EPYC).", "Together these used 11 vCPU-hours.", "These runs were for 5 cuts of its faces together."]}}